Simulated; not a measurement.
{"formula": "Cu3ZnTe4", "space_group": "P-43m", "property": "electric field gradients and quadrupole couplings", "method": {"name": "r²SCAN", "program": "dft", "known_error": "In our tests on 74 crystals, 83 quadrupole couplings of various elements lay typically 10% from the measured ones, and within 25% four times in five, though small ones can be far off."}, "notes": ["The gradients are for atoms at rest. Vzz is the tensor's principal value of largest size. A coupling is the size of eQVzz/h, for the isotope's tabulated quadrupole moment Q (Stone, IAEA, INDC(NDS)-0833, 2021).", "Spin–orbit coupling is left out, which can move the gradients at and beside Te. In our tests it moved some heavy elements' by next to nothing, and Bi's in Bi₂Se₃ by over half."], "caution": "Some of these results are doubtful; see the notes after them.", "structure": {"cell": {"a": 5.772}, "sites": [["Cu", "3c", 0, 0.5, 0.5], ["Zn", "1b", 0.5, 0.5, 0.5], ["Te", "4e", 0.2302, 0.2302, 0.2302]], "relaxed_in": "r²SCAN", "starting_structure": "a calculated one from the Alexandria database"}, "values": {"sites": {"Cu": {"Vzz_1e21_V_per_m2": -1.36, "asymmetry": 0.0, "Vzz_axis": "along ⟨100⟩", "isotope": "63Cu", "quadrupole_coupling_size_MHz": 7.23, "highest_NQR_line_MHz": 3.62}, "Zn": {"Vzz_1e21_V_per_m2": 0.0}, "Te": {"Vzz_1e21_V_per_m2": 1.95, "asymmetry": 0.0}}}, "ground_state": {"method": "r²SCAN", "program": "dft", "energy_above_hull_meV_per_atom": 83, "magnetic_order": "none"}, "notes_on_the_results": {"notes": ["Among the atoms of Cu, Vzz lies along 3 different directions.", "By Löwdin's projections, Cu's d orbitals hold 9.73 electrons, and dxy + dx²−y² − (dxz + dyz)/2 − dz² is −0.07, with z along the axis of Vzz. These counts move charge from anions to cations, so they compare only between sites with like neighbours, and to about 0.03 electron. A positive imbalance makes Vzz more positive, but uneven p orbitals, which aren't counted, often outweigh it.", "At Te, a coarser mesh of k-points may change the gradient by up to a quarter, or by 0.04 × 10²¹ V/m² where it is small."]}, "run_times": {"this_property": ["r²SCAN single point with electric field gradients, 2 runs (8 atoms): 45 s (11×11×11 k-mesh) and 69 s (2,000 k-points) on 4 vCPUs (Intel Xeon).", "r²SCAN single point (8 atoms, 500 k-points): 28 s on 4 vCPUs (Intel Xeon).", "Together these used 9.5 vCPU-minutes."]}}